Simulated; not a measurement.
{"formula": "Ca3Pd4Si2", "space_group": "C2/m", "property": "relaxed structure and formation energy", "method": {"name": "r²SCAN", "program": "dft", "known_error": "On alloys and other crystals with few anions or none in our tests, it missed measured formation enthalpies by 0.05 eV per atom and volumes by 1.5% on average. Its competing phases and elements may have used any of our builds. Put on one zero, their energies agreed within 0.13 meV per atom in nine of ten, but about one magnetic run in fifty ended in another state."}, "notes": ["A learned potential took the relaxation's first steps, and DFT finished it. No distortion of lower symmetry was looked for, except any that an order of spins or orbitals brings, so the crystal may be unstable against one.", "The hull is built from a list of measured and predicted phases of these elements, in the same method. Most of those were relaxed by a learned potential and then loosely by DFT, which in a few left the potential's cell as it was.", "In our tests the cohesive energies of 22 transition metals missed by 0.4 eV per atom on average, and a compound carries its elements' errors in proportion.", "The states at the Fermi level are averaged over about 0.1 eV.", "A label such as Ca1 counts that element's sites, in the structure's order.", "The formation energy is relative to fcc Ca, fcc Pd (ferromagnetic in r²SCAN, unlike the real metal; the moments lower that metal by about 10 meV per Pd atom) and diamond Si.", "Our list of phases has no other structure of this formula, so none was compared."], "values": {"formation_energy_eV_per_atom": -0.774, "energy_above_hull_meV_per_atom": 63, "cohesive_energy_eV_per_atom": 4.33, "band_gap_eV": 0.0, "states_at_fermi_level_per_eV_per_atom": 0.38, "unenhanced_sommerfeld_coefficient_mJ_per_K2_per_mol_of_atoms": 0.89, "density_g_per_cm3": 5.48, "volume_Å3_per_atom": 20.28, "magnetic_order": "none", "dimensions_of_bonding": 3, "is_polar": false, "nearest_neighbours_Å": {"Pd–Si": 2.48, "Ca–Pd": 2.97}, "neighbours": {"Ca1": "8 Pd (4 at 3.10, 2 at 3.14 and 2 at 3.42 Å), 6 Si (2 at 3.45 and 4 at 3.59 Å) and 4 Ca at 3.87 Å", "Ca2": "6 Pd (1 at 2.97, 1 at 3.03 and 4 at 3.05 Å), 4 Si (1 at 3.20, 1 at 3.33 and 2 at 3.46 Å) and 5 Ca (1 at 3.44, 2 at 3.71 and 2 at 3.87 Å)", "Pd1": "2 Si at 2.50 Å, 2 Pd at 2.69 and 2.82 Å and 6 Ca (1 at 3.03, 4 at 3.05 and 1 at 3.42 Å)", "Pd2": "3 Si (2 at 2.48 and 1 at 2.51 Å), 3 Pd (2 at 2.67 and 1 at 2.69 Å) and 4 Ca (1 at 2.97, 2 at 3.10 and 1 at 3.14 Å)", "Si": "5 Pd (2 at 2.48, 2 at 2.50 and 1 at 2.51 Å) and 7 Ca at 3.20 to 3.59 Å [distorted icosahedron]"}, "lowest_mixture_of_other_formulas": [{"formula": "Ca2Pd2Si", "space_group": "Fdd2", "share_of_atoms": 0.556, "formation_energy_eV_per_atom": -0.829, "structure_is_by_analogy": true}, {"formula": "CaPd2Si", "space_group": "Pnma", "share_of_atoms": 0.444, "formation_energy_eV_per_atom": -0.846, "structure_is_from": "OQMD"}], "energy_above_that_mixture_meV_per_atom": 63}, "structure": {"cell": {"a": 10.476, "b": 4.181, "c": 8.507, "beta": 101.56}, "sites": [["Ca", "2a", 0, 0, 0], ["Ca", "4i", 0.3825, 0, 0.6151], ["Pd", "4i", 0.0977, 0, 0.6404], ["Pd", "4i", 0.278, 0, 0.9148], ["Si", "4i", 0.3158, 0, 0.2156]], "relaxed_in": "r²SCAN", "before_relaxation": {"source": "a calculated one from the Alexandria database", "space_group": "C2/m", "cell": {"a": 10.574, "b": 4.173, "c": 8.624, "beta": 101.34}, "sites": [["Ca", "2a", 0, 0, 0], ["Ca", "4i", 0.3821, 0, 0.616], ["Pd", "4i", 0.0966, 0, 0.6395], ["Pd", "4i", 0.2786, 0, 0.913], ["Si", "4i", 0.3157, 0, 0.2123]]}}, "notes_on_the_results": {"notes": ["No lower state came from starting with parallel spins."]}, "run_times": {"relaxation_and_ground_state": ["The learned potential PET-MAD, first guess at the structure, which DFT may not use (9 atoms): 17 s on 4 vCPUs (AMD EPYC).", "r²SCAN single point, 2 runs (9 atoms): 14 s (200 k-points, light settings) and 15 s (60 k-points, spin-polarised) on 4 vCPUs (AMD EPYC).", "r²SCAN single point, 3 runs (9 atoms): from 8 s (200 k-points, spin-polarised, light settings) to 10 s (480 k-points) on 16 vCPUs (AMD EPYC), summing to 27 s.", "r²SCAN relaxation (9 atoms, 225 k-points, 6 steps): 13 s on 16 vCPUs (AMD EPYC).", "r²SCAN single point with band energies (9 atoms, 240 k-points, bands at 369 k-points): 18 s on 16 vCPUs (AMD EPYC).", "Together these used 19 vCPU-minutes."]}}